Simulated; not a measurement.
{"formula": "NiPtRhO6", "space_group": "P-31c", "property": "orbital make-up of the electronic states", "method": {"name": "r²SCAN+U (U = 2.4 eV on Ni), with Löwdin's projections of the states", "program": "our DFT code", "known_error": "In our tests on eleven compounds of Cr to Ni, VASP's U, which acts on other orbitals than our DFT code's, gave the d states 1 to 9 points more of the valence edge, in one made the lowest empty state another band's, and moved the d states' centre up by up to 0.4 eV and the anion's p down by up to 0.6 in the five where those were compared, while another choice of orbitals often changes a share by 10 to 60% of itself."}, "notes": ["Our DFT code projects the states on free atoms' orbitals, made orthogonal by Löwdin's method, and our own script averages over energy, so counts and shares are approximate.", "A shell's centre is the mean energy of the middle 80% of its filled states, over all its element's atoms, and its marks are the means around their 10% and 90% points. Its count includes its share of the bonds, so a formally empty shell has one too.", "What a shell has below the lowest energy that is counted, as in the 2s bands of N, O and F, is left out, so its count can be short.", "Energies are from the Fermi level, and states are counted down to −12 eV. A shell may have gaps between its marks, so its centre is a mean and needn't be a level. Weight in a distant band can pull a mark far out, and the centre too.", "The U lowers the filled states of the shell that it acts on and raises the empty ones, so these figures depend on its size.", "Densities of states are of both spins, and are converged to about 5%, except beside narrow peaks and in dips. Those at the Fermi level are averaged over about 0.1 eV, so beside a steep edge they take in its tail.", "The rest of the states lies in shells that aren't named, such as most elements' outer s, or in no orbital, as between the atoms. Most metals' empty p shells aren't projected on, so their neighbours' counts and shares take in part of that weight.", "These states are calculated without spin–orbit coupling, which would split Pt 5d.", "The remaining notes are on the crystal's structure and ground state.", "The magnetic orders were compared without spin–orbit coupling, which is strong on Rh, and can change which is lowest.", "r²SCAN+U can choose the wrong magnetic order, or give one to a crystal that really has none."], "caution": "The crystal's structure or ground state is in some doubt; see the notes after the results.", "values": {"filled_shells": {"Ni 3d": {"electrons_per_atom": 8.1, "centre_eV": -3.44, "lower_mark_eV": -6.0, "upper_mark_eV": -1.7}, "Pt 5d": {"electrons_per_atom": 7.4, "centre_eV": -4.64, "lower_mark_eV": -7.4, "upper_mark_eV": -0.8}, "Rh 4d": {"electrons_per_atom": 6.8, "centre_eV": -4.03, "lower_mark_eV": -7.2, "upper_mark_eV": -0.7}, "O 2p": {"electrons_per_atom": 4.8, "centre_eV": -3.92, "lower_mark_eV": -7.1, "upper_mark_eV": -0.9}}, "states_at_the_fermi_level_per_eV_per_atom": 0.35, "mean_states_per_eV_per_atom_in_ranges_from_the_fermi_level": {"−1.5 to 0 eV": 0.64, "−0.3 to 0 eV": 0.37, "0 to 0.3 eV": 0.38, "0 to 1.5 eV": 0.22}, "shares_at_the_fermi_level_percent": {"O 2p": 56, "Rh 4d": 23, "Pt 5d": 14, "Ni 3d": 3, "the rest": 4}, "states_at_the_fermi_level_per_eV_per_atom_of_its_element": {"Ni 3d": 0.11, "Pt 5d": 0.42, "Rh 4d": 0.72, "O 2p": 0.29}}, "structure": {"cell": {"a": 5.066, "c": 8.521}, "sites": [["Ni", "2b", 0, 0, 0], ["Pt", "2c", "1/3", "2/3", 0.25], ["Rh", "2d", "2/3", "1/3", 0.25], ["O", "12i", 0.0035, 0.3503, 0.6255]], "relaxed_in": "r²SCAN+U (U = 2.4 eV on Ni)", "starting_structure": "a calculated one from the Alexandria database"}, "ground_state": {"method": "r²SCAN+U", "program": "our DFT code", "energy_above_hull_meV_per_atom": 100, "magnetic_order": "ferrimagnetic", "kind_of_order_is_decided_in_this_method": false}, "notes_on_the_results": {"notes": ["Within 1.5 eV of the Fermi level the density of states, per eV and atom and averaged over about 0.1 eV, is highest (0.90) at −0.50 eV. Within 1.5 eV of the Fermi level it is lowest (0.000) at +1.45 eV.", "The remaining notes are on the crystal's structure and ground state.", "The magnetic order is undecided, since the lowest states are too close to rank with confidence.", "The Ni and Rh ions lie on a symmetry axis and, by a rough count from the net moment, may have their d level partly filled, and no run started from a Jahn–Teller distortion that alternates from ion to ion. So r²SCAN+U could have missed a gap that needs such a distortion, or an order of the orbitals or charges.", "The electrons with a U may settle in several states, and this is the lowest that a search found in this cell.", "The crystal comes out as a metal with its U, which suits insulators: a U favours moments, and an order of charges or orbitals that would open a gap can be missed."]}, "run_times": {"this_property": ["Our DFT code, r²SCAN+U single point with density of states (18 atoms, 256 k-points, 1,800-point k-mesh for the density of states, spin-polarised): 39 s on 16 vCPUs (AMD EPYC)."]}}